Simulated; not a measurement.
{"formula": "C15H13NO4", "space_group": "P-1", "property": "orbital make-up of the electronic states", "method": {"name": "r²SCAN+rVV10, with Löwdin's projections of the states", "program": "our DFT code", "known_error": "In our tests on 61 crystals, our DFT code and VASP agreed within 0.05 eV on a centre and 1 point on a share nine times in ten, but another choice of orbitals often changes a share by 10 to 60% of itself, and typically moves a centre by 0.1 eV, or by 0.3 for an early metal's d and 0.7 for a metal's p."}, "notes": ["Our DFT code projects the states on free atoms' orbitals, made orthogonal by Löwdin's method, and our own script averages over energy, so counts and shares are approximate.", "A shell's centre is the mean energy of the middle 80% of its filled states, over all its element's atoms, and its marks are the means around their 10% and 90% points. Its count includes its share of the bonds, so a formally empty shell has one too.", "Energies are from the valence-band top, and states are counted down to −12 eV. A shell may have gaps between its marks, so its centre is a mean and needn't be a level. Weight in a distant band can pull a mark far out, and the centre too.", "The shares of the highest filled and the lowest empty state are means over any states that are degenerate with them. Those within 0.3 eV can differ, since a flatter band nearby can outweigh that state.", "The rest of the states lies in shells that aren't named, such as most elements' outer s, or in no orbital, as between the atoms.", "The remaining notes are on the crystal's structure and ground state.", "In a crystal of molecules, the gap in r²SCAN+rVV10 was typically 35 to 45% narrower than by G₀W₀ in our tests."], "caution": "Some of these results are doubtful; see the notes after them.", "structure": {"cell": {"a": 6.394, "b": 9.963, "c": 10.247, "alpha": 110.79, "beta": 101.95, "gamma": 96.83}, "sites": [["C", "2i", 0.0339, 0.2335, 0.4841], ["C", "2i", -0.0022, 0.7421, 0.6523], ["C", "2i", 0.08, 0.21, 0.1163], ["C", "2i", 0.0706, 0.7082, 0.9153], ["C", "2i", 0.1185, 0.195, 0.249], ["C", "2i", 0.1229, 0.8683, 0.3619], ["C", "2i", 0.1492, 0.6605, 0.6844], ["C", "2i", 0.1396, 0.8407, 0.4927], ["C", "2i", 0.183, 0.6432, 0.8155], ["C", "2i", 0.2388, 0.2864, 0.5931], ["C", "2i", 0.255, 0.262, 0.7221], ["C", "2i", 0.4238, 0.3673, 0.5804], ["C", "2i", 0.3778, 0.5952, 0.1785], ["C", "2i", 0.4467, 0.321, 0.8358], ["C", "2i", 0.3876, 0.5736, 0.3072], ["H", "2i", 0.094, 0.1601, 0.8283], ["H", "2i", 0.1015, 0.6992, 1.0196], ["H", "2i", 0.2349, 0.1319, 0.2749], ["H", "2i", 0.2779, 0.0847, 0.0474], ["H", "2i", 0.2394, 0.6115, 0.6076], ["H", "2i", 0.3, 0.5793, 0.84], ["H", "2i", 0.2314, 0.5442, 0.0891], ["H", "2i", 0.2471, 0.5098, 0.3177], ["H", "2i", 0.4143, 0.3837, 0.4805], ["H", "2i", 0.4408, 0.9474, 0.5658], ["H", "2i", 0.4529, 0.3007, 0.9336], ["H", "2i", 0.365, -0.0519, 0.1761], ["H", "2i", 0.4379, 0.9506, 0.8247], ["O", "2i", 0.184, 0.1465, 0.0152], ["O", "2i", 0.2831, 0.9359, 0.3418], ["O", "2i", 0.3321, 0.8928, 0.5934], ["O", "2i", 0.4263, -0.0167, 0.1118], ["N", "2i", 0.0754, 0.1828, 0.737]], "relaxed_in": "r²SCAN+rVV10", "starting_structure": "a measured one from the Crystallography Open Database"}, "values": {"filled_shells": {"C 2p": {"electrons_per_atom": 2.7, "centre_eV": -5.06, "lower_mark_eV": -9.7, "upper_mark_eV": -1.0}, "H 1s": {"electrons_per_atom": 0.6, "centre_eV": -6.49, "lower_mark_eV": -10.1, "upper_mark_eV": -3.6}, "O 2p": {"electrons_per_atom": 4.7, "centre_eV": -4.69, "lower_mark_eV": -8.9, "upper_mark_eV": -1.6}, "N 2p": {"electrons_per_atom": 3.5, "centre_eV": -6.52, "lower_mark_eV": -10.9, "upper_mark_eV": -1.7}}, "shares_within_0.3_eV_of_the_valence_band_top_percent": {"C 2p": 71, "O 2p": 26, "N 2p": 1, "the rest": 2}, "shares_within_0.3_eV_of_the_conduction_band_bottom_percent": {"C 2p": 76, "O 2p": 10, "N 2p": 9, "the rest": 4}, "shares_of_the_highest_filled_state_percent": {"C 2p": 72, "O 2p": 25, "N 2p": 1, "the rest": 2}, "shares_of_the_lowest_empty_state_percent": {"C 2p": 77, "O 2p": 11, "N 2p": 8, "H 1s": 1, "the rest": 4}}, "ground_state": {"method": "r²SCAN+rVV10", "program": "our DFT code", "energy_above_hull_meV_per_atom": 165, "magnetic_order": "none"}, "notes_on_the_results": {"notes": ["What a shell has below the lowest energy that is counted, as in the 2s bands of N, O and F, is left out, so its count can be short. That limit may run through a band here, so the marks and centres of H 1s and N 2p may depend on it.", "The remaining notes are on the crystal's structure and ground state.", "The crystal's relaxation moved far from the starting structure.", "Its volume ends 9% smaller and its cell's a ends 8% shorter than in the measured structure from which it began. The calculation leaves out thermal and zero-point expansion."]}, "run_times": {"this_property": ["Our DFT code, r²SCAN+rVV10 single point with density of states (66 atoms, 36 k-points, 324-point k-mesh for the density of states): 4.0 min on 16 vCPUs (Intel Xeon)."]}}